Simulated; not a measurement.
{"material": "amorphous Tm₀.₇Sr₀.₃O₁.₃₅ on GaN", "family": "amorphous insulators on GaN and silicon carbide", "design": {"channel": "GaN", "host": "Tm", "guest": "Sr", "share": 0.3, "nitrogen": 0}, "what": "one periodic stack of amorphous Tm₀.₇Sr₀.₃O₁.₃₅ and GaN(0001), with two interfaces", "formula": "Ga120Sr13Tm30H18N120O67", "method": "Quenched from the melt with the learned potential PET-MAD, and partly relaxed in r²SCAN (our DFT code) with the channel's inner planes held. The barriers use this stack's line-up, HSE06 edges for the channel, and dielectric-dependent PBE0 edges for the vibrating glass. The channel is two mirrored halves, whose backs are capped with hydrogen and face each other across a gap.", "check_against_measurements": {"summary": "Barriers for holes were compared with 18 photoemission values from three groups, mostly of simple oxides on GaN. A change of insulator within one group's values was 0.63 eV off, against 1.03 eV for predicting no change, but among the metal oxides alone it was hardly better than predicting no change. Barriers for electrons failed the same check (1.6 eV off, no better than no change), and oxynitrides, the interface's own dipole and the other properties are unchecked.", "properties": {"barrier for holes": {"bar": "missed, with an error in a change of 0.63 eV, where 0.5 was allowed and predicting no change gives 1.03", "least_change_taken_as_resolved": "0.65 eV"}}, "failed": {"barrier for electrons": "an error in a change of 1.63 eV, against a bar of 0.50 and 1.60 for predicting no change"}}, "caveats": ["The learned potential treated Tm as Lu. DFT has Tm with its 4f shell in the core, so the edges leave out any 4f levels.", "The hybrid's gaps of these glasses can miss those of real films by about 2 eV either way. Silica's is 9.9 eV against a measured 8.9 (Afanas'ev and Stesmans, 2000), and MgO's barriers on GaN are 2.3 eV for holes and 0.1 for electrons, against a measured 1.2 and 2.8 (Supardan and colleagues, 2019)."], "caution": "Some of these results are doubtful; see the notes after them.", "quench_ps": 13.8, "barriers_ev": {"electrons": 1.989, "holes": 0.147}, "r2scan_gap_at_one_k_point_ev": 1.625, "largest_force_left_ev_angstrom": 0.113, "structure_from_learned_potential": {"lattice_angstrom": [[9.567, 5.524, 0.0], [-9.567, 5.524, 0.0], [0.0, 0.0, 47.338]], "sites_fractional": [["Ga", 0.0108, 0.5008, 0.594], ["Ga", 0.1618, 0.8318, 0.5916], ["Ga", 0.9985, 0.0001, 0.5927], ["Ga", 0.1668, 0.3346, 0.582], ["Ga", 0.3409, 0.6793, 0.5971], ["Ga", 0.3356, 0.17, 0.5945], ["Ga", 0.4955, 0.4987, 0.5956], ["Ga", 0.6701, 0.8372, 0.5976], ["Ga", 0.501, 0.0167, 0.5943], ["Ga", 0.671, 0.3412, 0.5949], ["Ga", 0.8329, 0.6651, 0.5833], ["Ga", 0.8354, 0.1673, 0.5917], ["N", 0.1732, 0.67, 0.5799], ["N", 0.3266, 0.001, 0.5791], ["N", 0.1661, 0.1659, 0.5784], ["N", 0.3345, 0.5077, 0.5802], ["N", 0.5064, 0.8439, 0.5822], ["N", 0.5014, 0.3369, 0.5803], ["N", 0.6633, 0.6663, 0.581], ["N", 0.8312, 0.9968, 0.5794], ["N", 0.673, 0.1769, 0.5793], ["N", 0.8432, 0.5022, 0.5789], ["N", 0.998, 0.835, 0.5773], ["N", 0.9998, 0.3348, 0.5771], ["Ga", 0.1682, 0.6669, 0.5385], ["Ga", 0.3332, 0.0004, 0.5381], ["Ga", 0.167, 0.1637, 0.5367], ["Ga", 0.3367, 0.5047, 0.5375], ["Ga", 0.5012, 0.8356, 0.5397], ["Ga", 0.5003, 0.3335, 0.5388], ["Ga", 0.6636, 0.6674, 0.5378], ["Ga", 0.8323, 0.9987, 0.5383], ["Ga", 0.6668, 0.1677, 0.5383], ["Ga", 0.8342, 0.497, 0.5371], ["Ga", 0.0021, 0.8355, 0.5363], ["Ga", 0.9971, 0.3333, 0.5361], ["N", 0.0, 0.5, 0.5243], ["N", 0.1667, 0.8333, 0.5243], ["N", 0.0, 0.0, 0.5243], ["N", 0.1667, 0.3333, 0.5243], ["N", 0.3333, 0.6667, 0.5243], ["N", 0.3333, 0.1667, 0.5243], ["N", 0.5, 0.5, 0.5243], ["N", 0.6667, 0.8333, 0.5243], ["N", 0.5, 0.0, 0.5243], ["N", 0.6667, 0.3333, 0.5243], ["N", 0.8333, 0.6667, 0.5243], ["N", 0.8333, 0.1667, 0.5243], ["Ga", 0.0, 0.5, 0.483], ["Ga", 0.1667, 0.8333, 0.483], ["Ga", 0.0, 0.0, 0.483], ["Ga", 0.1667, 0.3333, 0.483], ["Ga", 0.3333, 0.6667, 0.483], ["Ga", 0.3333, 0.1667, 0.483], ["Ga", 0.5, 0.5, 0.483], ["Ga", 0.6667, 0.8333, 0.483], ["Ga", 0.5, 0.0, 0.483], ["Ga", 0.6667, 0.3333, 0.483], ["Ga", 0.8333, 0.6667, 0.483], ["Ga", 0.8333, 0.1667, 0.483], ["N", 0.1667, 0.6667, 0.4695], ["N", 0.3333, 1.0, 0.4695], ["N", 0.1667, 0.1667, 0.4695], ["N", 0.3333, 0.5, 0.4695], ["N", 0.5, 0.8333, 0.4695], ["N", 0.5, 0.3333, 0.4695], ["N", 0.6667, 0.6667, 0.4695], ["N", 0.8333, 1.0, 0.4695], ["N", 0.6667, 0.1667, 0.4695], ["N", 0.8333, 0.5, 0.4695], ["N", 0.0, 0.8333, 0.4695], ["N", 1.0, 0.3333, 0.4695], ["Ga", 0.1667, 0.6667, 0.4281], ["Ga", 0.3333, 1.0, 0.4281], ["Ga", 0.1667, 0.1667, 0.4281], ["Ga", 0.3333, 0.5, 0.4281], ["Ga", 0.5, 0.8333, 0.4281], ["Ga", 0.5, 0.3333, 0.4281], ["Ga", 0.6667, 0.6667, 0.4281], ["Ga", 0.8333, 1.0, 0.4281], ["Ga", 0.6667, 0.1667, 0.4281], ["Ga", 0.8333, 0.5, 0.4281], ["Ga", 0.0, 0.8333, 0.4281], ["Ga", 1.0, 0.3333, 0.4281], ["N", 0.0, 0.5, 0.4146], ["N", 0.1667, 0.8333, 0.4146], ["N", 0.0, 0.0, 0.4146], ["N", 0.1667, 0.3333, 0.4146], ["N", 0.3333, 0.6667, 0.4146], ["N", 0.3333, 0.1667, 0.4146], ["N", 0.5, 0.5, 0.4146], ["N", 0.6667, 0.8333, 0.4146], ["N", 0.5, 0.0, 0.4146], ["N", 0.6667, 0.3333, 0.4146], ["N", 0.8333, 0.6667, 0.4146], ["N", 0.8333, 0.1667, 0.4146], ["Ga", 0.0, 0.5, 0.3732], ["Ga", 0.1667, 0.8333, 0.3732], ["Ga", 0.0, 0.0, 0.3732], ["Ga", 0.1667, 0.3333, 0.3732], ["Ga", 0.3333, 0.6667, 0.3732], ["Ga", 0.3333, 0.1667, 0.3732], ["Ga", 0.5, 0.5, 0.3732], ["Ga", 0.6667, 0.8333, 0.3732], ["Ga", 0.5, 0.0, 0.3732], ["Ga", 0.6667, 0.3333, 0.3732], ["Ga", 0.8333, 0.6667, 0.3732], ["Ga", 0.8333, 0.1667, 0.3732], ["N", 0.1667, 0.6667, 0.3597], ["N", 0.3333, 1.0, 0.3597], ["N", 0.1667, 0.1667, 0.3597], ["N", 0.3333, 0.5, 0.3597], ["N", 0.5, 0.8333, 0.3597], ["N", 0.5, 0.3333, 0.3597], ["N", 0.6667, 0.6667, 0.3597], ["N", 0.8333, 1.0, 0.3597], ["N", 0.6667, 0.1667, 0.3597], ["N", 0.8333, 0.5, 0.3597], ["N", 0.0, 0.8333, 0.3597], ["N", 1.0, 0.3333, 0.3597], ["H", 0.3333, 1.0, 0.3382], ["H", 0.1667, 0.1667, 0.3382], ["H", 0.3333, 0.5, 0.3382], ["H", 0.5, 0.8333, 0.3382], ["H", 0.6667, 0.6667, 0.3382], ["H", 0.6667, 0.1667, 0.3382], ["H", 0.8333, 0.5, 0.3382], ["H", 0.0, 0.8333, 0.3382], ["H", 1.0, 0.3333, 0.3382], ["Ga", 0.9964, 0.4983, 0.0002], ["Ga", 0.1715, 0.8316, 0.998], ["Ga", 0.9972, 0.9955, 0.9999], ["Ga", 0.1662, 0.3331, 0.999], ["Ga", 0.3335, 0.6678, 0.0073], ["Ga", 0.327, 0.167, 0.9985], ["Ga", 0.5062, 0.5023, 0.0085], ["Ga", 0.656, 0.8267, 0.9987], ["Ga", 0.4983, 0.0046, 0.007], ["Ga", 0.6656, 0.3342, 0.9941], ["Ga", 0.8342, 0.6675, 0.9981], ["Ga", 0.8381, 0.1663, 0.9956], ["N", 0.1655, 0.6645, 0.014], ["N", 0.3314, 0.0034, 0.014], ["N", 0.1634, 0.1672, 0.0135], ["N", 0.3372, 0.5021, 0.0145], ["N", 0.4971, 0.8369, 0.0152], ["N", 0.4995, 0.3307, 0.0123], ["N", 0.6704, 0.6702, 0.0148], ["N", 0.826, 0.9955, 0.0118], ["N", 0.6698, 0.1699, 0.0109], ["N", 0.827, 0.4961, 0.0123], ["N", 0.0035, 0.829, 0.0131], ["N", 0.9989, 0.3319, 0.013], ["Ga", 0.1641, 0.6666, 0.0557], ["Ga", 0.3308, 1.0, 0.0555], ["Ga", 0.1658, 0.1664, 0.0545], ["Ga", 0.3318, 0.4982, 0.0567], ["Ga", 0.5016, 0.8342, 0.0568], ["Ga", 0.5005, 0.33, 0.0549], ["Ga", 0.6703, 0.6696, 0.0559], ["Ga", 0.833, 0.0005, 0.0536], ["Ga", 0.6707, 0.1702, 0.0542], ["Ga", 0.8317, 0.4995, 0.0538], ["Ga", 0.0003, 0.8326, 0.0542], ["Ga", 0.9994, 0.3327, 0.0542], ["N", 0.0, 0.5, 0.0684], ["N", 0.1667, 0.8333, 0.0684], ["N", 0.0, 0.0, 0.0684], ["N", 0.1667, 0.3333, 0.0684], ["N", 0.3333, 0.6667, 0.0684], ["N", 0.3333, 0.1667, 0.0684], ["N", 0.5, 0.5, 0.0684], ["N", 0.6667, 0.8333, 0.0684], ["N", 0.5, 0.0, 0.0684], ["N", 0.6667, 0.3333, 0.0684], ["N", 0.8333, 0.6667, 0.0684], ["N", 0.8333, 0.1667, 0.0684], ["Ga", 0.0, 0.5, 0.1097], ["Ga", 0.1667, 0.8333, 0.1097], ["Ga", 0.0, 0.0, 0.1097], ["Ga", 0.1667, 0.3333, 0.1097], ["Ga", 0.3333, 0.6667, 0.1097], ["Ga", 0.3333, 0.1667, 0.1097], ["Ga", 0.5, 0.5, 0.1097], ["Ga", 0.6667, 0.8333, 0.1097], ["Ga", 0.5, 0.0, 0.1097], ["Ga", 0.6667, 0.3333, 0.1097], ["Ga", 0.8333, 0.6667, 0.1097], ["Ga", 0.8333, 0.1667, 0.1097], ["N", 0.1667, 0.6667, 0.1233], ["N", 0.3333, 1.0, 0.1233], ["N", 0.1667, 0.1667, 0.1233], ["N", 0.3333, 0.5, 0.1233], ["N", 0.5, 0.8333, 0.1233], ["N", 0.5, 0.3333, 0.1233], ["N", 0.6667, 0.6667, 0.1233], ["N", 0.8333, 1.0, 0.1233], ["N", 0.6667, 0.1667, 0.1233], ["N", 0.8333, 0.5, 0.1233], ["N", 0.0, 0.8333, 0.1233], ["N", 1.0, 0.3333, 0.1233], ["Ga", 0.1667, 0.6667, 0.1646], ["Ga", 0.3333, 1.0, 0.1646], ["Ga", 0.1667, 0.1667, 0.1646], ["Ga", 0.3333, 0.5, 0.1646], ["Ga", 0.5, 0.8333, 0.1646], ["Ga", 0.5, 0.3333, 0.1646], ["Ga", 0.6667, 0.6667, 0.1646], ["Ga", 0.8333, 1.0, 0.1646], ["Ga", 0.6667, 0.1667, 0.1646], ["Ga", 0.8333, 0.5, 0.1646], ["Ga", 0.0, 0.8333, 0.1646], ["Ga", 1.0, 0.3333, 0.1646], ["N", 0.0, 0.5, 0.1781], ["N", 0.1667, 0.8333, 0.1781], ["N", 0.0, 0.0, 0.1781], ["N", 0.1667, 0.3333, 0.1781], ["N", 0.3333, 0.6667, 0.1781], ["N", 0.3333, 0.1667, 0.1781], ["N", 0.5, 0.5, 0.1781], ["N", 0.6667, 0.8333, 0.1781], ["N", 0.5, 0.0, 0.1781], ["N", 0.6667, 0.3333, 0.1781], ["N", 0.8333, 0.6667, 0.1781], ["N", 0.8333, 0.1667, 0.1781], ["Ga", 0.0, 0.5, 0.2195], ["Ga", 0.1667, 0.8333, 0.2195], ["Ga", 0.0, 0.0, 0.2195], ["Ga", 0.1667, 0.3333, 0.2195], ["Ga", 0.3333, 0.6667, 0.2195], ["Ga", 0.3333, 0.1667, 0.2195], ["Ga", 0.5, 0.5, 0.2195], ["Ga", 0.6667, 0.8333, 0.2195], ["Ga", 0.5, 0.0, 0.2195], ["Ga", 0.6667, 0.3333, 0.2195], ["Ga", 0.8333, 0.6667, 0.2195], ["Ga", 0.8333, 0.1667, 0.2195], ["N", 0.1667, 0.6667, 0.233], ["N", 0.3333, 1.0, 0.233], ["N", 0.1667, 0.1667, 0.233], ["N", 0.3333, 0.5, 0.233], ["N", 0.5, 0.8333, 0.233], ["N", 0.5, 0.3333, 0.233], ["N", 0.6667, 0.6667, 0.233], ["N", 0.8333, 1.0, 0.233], ["N", 0.6667, 0.1667, 0.233], ["N", 0.8333, 0.5, 0.233], ["N", 0.0, 0.8333, 0.233], ["N", 1.0, 0.3333, 0.233], ["H", 0.3333, 1.0, 0.2545], ["H", 0.1667, 0.1667, 0.2545], ["H", 0.3333, 0.5, 0.2545], ["H", 0.5, 0.8333, 0.2545], ["H", 0.6667, 0.6667, 0.2545], ["H", 0.6667, 0.1667, 0.2545], ["H", 0.8333, 0.5, 0.2545], ["H", 0.0, 0.8333, 0.2545], ["H", 1.0, 0.3333, 0.2545], ["Tm", 0.0983, 0.7996, 0.7139], ["Sr", 0.7506, 0.774, 0.7469], ["O", 0.0362, 0.994, 0.9028], ["O", 0.806, 0.6591, 0.9603], ["Tm", 0.4287, 0.1545, 0.7161], ["O", 0.4027, 0.5407, 0.8596], ["Tm", 0.9819, 0.8175, 0.8784], ["O", 0.1764, 0.924, 0.8543], ["O", 0.4951, 0.343, 0.7395], ["O", 0.8009, 0.6111, 0.8933], ["Sr", 0.8156, 0.0552, 0.8417], ["O", 0.9991, 0.5161, 0.962], ["O", 0.2087, 0.8522, 0.797], ["Tm", 0.029, 0.6611, 0.7753], ["O", 0.3828, 0.5645, 0.7533], ["Tm", 0.0352, 0.3822, 0.9379], ["O", 0.4634, 0.4958, 0.6338], ["O", 0.0658, 0.7567, 0.9147], ["O", 0.9144, 0.685, 0.7425], ["Tm", 0.0881, 0.1004, 0.7127], ["Tm", 0.1606, 0.6774, 0.6555], ["O", 0.5854, 0.8078, 0.7047], ["Tm", 0.37, 0.9508, 0.7667], ["Tm", 0.076, 0.936, 0.8144], ["Sr", 0.8478, 0.6888, 0.6561], ["O", 0.3096, 0.1971, 0.632], ["O", 0.3641, 0.0219, 0.9131], ["Sr", 0.4108, 0.5487, 0.9377], ["O", 0.011, 0.9085, 0.6869], ["O", 0.3163, 0.1612, 0.9603], ["O", 0.1746, 0.1565, 0.8085], ["O", 0.9064, 0.9045, 0.7873], ["Tm", 0.1807, 0.0019, 0.6546], ["Tm", 0.5242, 0.7771, 0.8689], ["O", 0.7434, 0.093, 0.6821], ["O", 0.0456, 0.4863, 0.6316], ["O", 0.0244, 0.5438, 0.855], ["O", 0.3084, 0.2193, 0.69], ["Sr", 0.4194, 0.3196, 0.7882], ["O", 0.5976, 0.2921, 0.8877], ["O", 0.8934, 0.1912, 0.7968], ["O", 0.6101, 0.7973, 0.8286], ["O", 0.9952, 0.9737, 0.9625], ["O", 0.4732, 0.9817, 0.7237], ["Tm", 0.1534, 0.9782, 0.9382], ["Sr", 0.183, 0.179, 0.8679], ["O", 0.3289, 0.5465, 0.6916], ["Tm", 0.8782, 0.5628, 0.9312], ["O", 0.1977, 0.3833, 0.9625], ["Sr", 0.7423, 0.4483, 0.7216], ["Tm", 0.5616, 0.5078, 0.8796], ["Tm", 0.7012, 0.0478, 0.7238], ["O", 0.3554, 0.7003, 0.6367], ["O", 0.701, 0.4155, 0.6311], ["Tm", 0.7985, 0.4355, 0.8655], ["Tm", 0.2064, 0.5159, 0.8702], ["O", 0.2567, 0.8777, 0.6792], ["Tm", 0.0117, 0.1236, 0.7751], ["Sr", 0.6982, 0.1605, 0.9189], ["O", 0.2248, 0.0053, 0.7365], ["Tm", 0.174, 0.7374, 0.8362], ["O", 0.1809, 0.2557, 0.7459], ["Sr", 0.2055, 0.3693, 0.6514], ["Sr", 0.4992, 0.0911, 0.8556], ["O", 0.9118, 0.4512, 0.7862], ["Tm", 0.5229, 0.6625, 0.6668], ["Tm", 0.3538, 0.4109, 0.7235], ["O", 0.1154, 0.8057, 0.6297], ["O", 0.3906, 0.3565, 0.9064], ["Tm", 0.3907, 0.728, 0.7287], ["O", 0.592, 0.6937, 0.9013], ["O", 0.6028, 0.6105, 0.7869], ["O", 0.0007, 0.9804, 0.6309], ["O", 0.5015, 0.1407, 0.793], ["O", 0.8588, 0.1864, 0.9571], ["O", 0.4949, 0.0892, 0.6282], ["Tm", 0.7546, 0.706, 0.8188], ["O", 0.7701, 0.2734, 0.836], ["O", 0.8694, 0.1755, 0.6291], ["Tm", 0.8673, 0.0329, 0.6575], ["O", 0.4869, 0.8397, 0.7696], ["O", 0.6449, 0.3213, 0.9553], ["O", 0.593, 0.2555, 0.6856], ["O", 0.0666, 0.304, 0.8567], ["Tm", 0.4645, 0.2379, 0.9261], ["Tm", 0.2646, 0.7897, 0.917], ["O", 0.58, 0.7675, 0.964], ["O", 0.6335, 0.9978, 0.8783], ["O", 0.7272, 0.2331, 0.7428], ["O", 0.9064, 0.8954, 0.8463], ["O", 0.3193, 0.7614, 0.871], ["O", 0.2197, 0.5639, 0.9151], ["O", 0.6712, 0.5118, 0.8423], ["O", 0.2243, 0.8439, 0.9612], ["O", 0.6854, 0.8281, 0.6373], ["O", 0.888, 0.0306, 0.7361], ["Sr", 0.5051, 0.9677, 0.6668], ["O", 0.9594, 0.7028, 0.8166], ["Tm", 0.513, 0.3416, 0.6561], ["Tm", 0.4457, 0.6678, 0.7953], ["Tm", 0.0048, 0.3933, 0.8208], ["O", 0.6219, 0.5476, 0.682], ["O", 0.2239, 0.5849, 0.8161], ["O", 0.9814, 0.6075, 0.6837], ["Tm", 0.7318, 0.247, 0.7869], ["Sr", 0.7851, 0.8415, 0.9338], ["Sr", 0.8282, 0.324, 0.6605], ["O", 0.2033, 0.7311, 0.7437], ["O", 0.8857, 0.391, 0.908], ["O", 0.042, 0.1922, 0.6792]]}, "structure_after_r2scan": {"lattice_angstrom": [[9.567, 5.524, 0.0], [-9.567, 5.524, 0.0], [0.0, 0.0, 47.338]], "sites_fractional": [["Ga", 0.0069, 0.4983, 0.594], ["Ga", 0.1603, 0.8294, 0.5919], ["Ga", 0.9914, 0.9926, 0.592], ["Ga", 0.1655, 0.3328, 0.5833], ["Ga", 0.3371, 0.6756, 0.597], ["Ga", 0.3311, 0.1645, 0.5946], ["Ga", 0.4912, 0.4941, 0.5962], ["Ga", 0.6653, 0.8325, 0.5971], ["Ga", 0.5065, 0.0151, 0.5948], ["Ga", 0.6645, 0.3368, 0.5955], ["Ga", 0.8325, 0.6638, 0.5848], ["Ga", 0.8342, 0.1653, 0.5919], ["N", 0.1703, 0.6671, 0.5797], ["N", 0.3293, 0.9984, 0.5799], ["N", 0.1622, 0.1622, 0.5789], ["N", 0.3328, 0.5056, 0.5797], ["N", 0.5031, 0.8398, 0.5817], ["N", 0.4961, 0.3326, 0.5802], ["N", 0.661, 0.6623, 0.5811], ["N", 0.8267, 0.9938, 0.5789], ["N", 0.6744, 0.1777, 0.5786], ["N", 0.8389, 0.4992, 0.5792], ["N", 0.9976, 0.8319, 0.5766], ["N", 0.9992, 0.3329, 0.5772], ["Ga", 0.1679, 0.6666, 0.5387], ["Ga", 0.3336, 1.0, 0.5388], ["Ga", 0.1667, 0.1637, 0.5373], ["Ga", 0.3361, 0.5043, 0.5378], ["Ga", 0.5007, 0.8352, 0.5399], ["Ga", 0.4998, 0.3331, 0.5391], ["Ga", 0.6636, 0.6668, 0.5384], ["Ga", 0.8315, 0.9986, 0.5383], ["Ga", 0.6672, 0.1682, 0.5383], ["Ga", 0.8338, 0.497, 0.5378], ["Ga", 0.0016, 0.8345, 0.5363], ["Ga", 0.9973, 0.3331, 0.5366], ["N", 0.0, 0.5, 0.5243], ["N", 0.1667, 0.8333, 0.5243], ["N", 0.0, 0.0, 0.5243], ["N", 0.1667, 0.3333, 0.5243], ["N", 0.3333, 0.6667, 0.5243], ["N", 0.3333, 0.1667, 0.5243], ["N", 0.5, 0.5, 0.5243], ["N", 0.6667, 0.8333, 0.5243], ["N", 0.5, 0.0, 0.5243], ["N", 0.6667, 0.3333, 0.5243], ["N", 0.8333, 0.6667, 0.5243], ["N", 0.8333, 0.1667, 0.5243], ["Ga", 0.0, 0.5, 0.483], ["Ga", 0.1667, 0.8333, 0.483], ["Ga", 0.0, 0.0, 0.483], ["Ga", 0.1667, 0.3333, 0.483], ["Ga", 0.3333, 0.6667, 0.483], ["Ga", 0.3333, 0.1667, 0.483], ["Ga", 0.5, 0.5, 0.483], ["Ga", 0.6667, 0.8333, 0.483], ["Ga", 0.5, 0.0, 0.483], ["Ga", 0.6667, 0.3333, 0.483], ["Ga", 0.8333, 0.6667, 0.483], ["Ga", 0.8333, 0.1667, 0.483], ["N", 0.1667, 0.6667, 0.4695], ["N", 0.3333, 1.0, 0.4695], ["N", 0.1667, 0.1667, 0.4695], ["N", 0.3333, 0.5, 0.4695], ["N", 0.5, 0.8333, 0.4695], ["N", 0.5, 0.3333, 0.4695], ["N", 0.6667, 0.6667, 0.4695], ["N", 0.8333, 1.0, 0.4695], ["N", 0.6667, 0.1667, 0.4695], ["N", 0.8333, 0.5, 0.4695], ["N", 0.0, 0.8333, 0.4695], ["N", 1.0, 0.3333, 0.4695], ["Ga", 0.1667, 0.6667, 0.4281], ["Ga", 0.3333, 1.0, 0.4281], ["Ga", 0.1667, 0.1667, 0.4281], ["Ga", 0.3333, 0.5, 0.4281], ["Ga", 0.5, 0.8333, 0.4281], ["Ga", 0.5, 0.3333, 0.4281], ["Ga", 0.6667, 0.6667, 0.4281], ["Ga", 0.8333, 1.0, 0.4281], ["Ga", 0.6667, 0.1667, 0.4281], ["Ga", 0.8333, 0.5, 0.4281], ["Ga", 0.0, 0.8333, 0.4281], ["Ga", 1.0, 0.3333, 0.4281], ["N", 0.0, 0.5, 0.4146], ["N", 0.1667, 0.8333, 0.4146], ["N", 0.0, 0.0, 0.4146], ["N", 0.1667, 0.3333, 0.4146], ["N", 0.3333, 0.6667, 0.4146], ["N", 0.3333, 0.1667, 0.4146], ["N", 0.5, 0.5, 0.4146], ["N", 0.6667, 0.8333, 0.4146], ["N", 0.5, 0.0, 0.4146], ["N", 0.6667, 0.3333, 0.4146], ["N", 0.8333, 0.6667, 0.4146], ["N", 0.8333, 0.1667, 0.4146], ["Ga", 0.0, 0.5, 0.3732], ["Ga", 0.1667, 0.8333, 0.3732], ["Ga", 0.0, 0.0, 0.3732], ["Ga", 0.1667, 0.3333, 0.3732], ["Ga", 0.3333, 0.6667, 0.3732], ["Ga", 0.3333, 0.1667, 0.3732], ["Ga", 0.5, 0.5, 0.3732], ["Ga", 0.6667, 0.8333, 0.3732], ["Ga", 0.5, 0.0, 0.3732], ["Ga", 0.6667, 0.3333, 0.3732], ["Ga", 0.8333, 0.6667, 0.3732], ["Ga", 0.8333, 0.1667, 0.3732], ["N", 0.1667, 0.6667, 0.3597], ["N", 0.3333, 1.0, 0.3597], ["N", 0.1667, 0.1667, 0.3597], ["N", 0.3333, 0.5, 0.3597], ["N", 0.5, 0.8333, 0.3597], ["N", 0.5, 0.3333, 0.3597], ["N", 0.6667, 0.6667, 0.3597], ["N", 0.8333, 1.0, 0.3597], ["N", 0.6667, 0.1667, 0.3597], ["N", 0.8333, 0.5, 0.3597], ["N", 0.0, 0.8333, 0.3597], ["N", 1.0, 0.3333, 0.3597], ["H", 0.3333, 1.0, 0.3382], ["H", 0.1667, 0.1667, 0.3382], ["H", 0.3333, 0.5, 0.3382], ["H", 0.5, 0.8333, 0.3382], ["H", 0.6667, 0.6667, 0.3382], ["H", 0.6667, 0.1667, 0.3382], ["H", 0.8333, 0.5, 0.3382], ["H", 0.0, 0.8333, 0.3382], ["H", 1.0, 0.3333, 0.3382], ["Ga", 0.9981, 0.4989, 0.9999], ["Ga", 0.1736, 0.8309, 0.9983], ["Ga", 0.9988, 0.9951, 0.9996], ["Ga", 0.168, 0.3335, 0.9992], ["Ga", 0.335, 0.6683, 0.0056], ["Ga", 0.3277, 0.1666, 0.9984], ["Ga", 0.5068, 0.5031, 0.0081], ["Ga", 0.6574, 0.8274, 0.9984], ["Ga", 0.4976, 0.0032, 0.0061], ["Ga", 0.6675, 0.3349, 0.9945], ["Ga", 0.8352, 0.6675, 0.9976], ["Ga", 0.8403, 0.1669, 0.9957], ["N", 0.1671, 0.6639, 0.0142], ["N", 0.3322, 0.0037, 0.0143], ["N", 0.1642, 0.1669, 0.0136], ["N", 0.3383, 0.5031, 0.0148], ["N", 0.498, 0.8369, 0.0151], ["N", 0.5004, 0.3315, 0.0124], ["N", 0.6717, 0.6707, 0.0146], ["N", 0.8279, 0.9956, 0.0119], ["N", 0.6701, 0.169, 0.011], ["N", 0.829, 0.497, 0.0124], ["N", 0.0048, 0.8284, 0.0131], ["N", 0.0005, 0.3328, 0.0132], ["Ga", 0.1647, 0.6664, 0.0553], ["Ga", 0.3311, 0.0001, 0.0553], ["Ga", 0.1658, 0.1663, 0.0543], ["Ga", 0.3319, 0.4988, 0.0564], ["Ga", 0.5013, 0.8341, 0.0563], ["Ga", 0.5004, 0.3302, 0.0546], ["Ga", 0.6705, 0.6697, 0.0555], ["Ga", 0.8331, 0.0004, 0.0534], ["Ga", 0.6703, 0.1698, 0.0538], ["Ga", 0.8321, 0.4998, 0.0535], ["Ga", 0.0004, 0.8323, 0.0539], ["Ga", 0.9995, 0.3329, 0.054], ["N", 0.0, 0.5, 0.0684], ["N", 0.1667, 0.8333, 0.0684], ["N", 0.0, 0.0, 0.0684], ["N", 0.1667, 0.3333, 0.0684], ["N", 0.3333, 0.6667, 0.0684], ["N", 0.3333, 0.1667, 0.0684], ["N", 0.5, 0.5, 0.0684], ["N", 0.6667, 0.8333, 0.0684], ["N", 0.5, 0.0, 0.0684], ["N", 0.6667, 0.3333, 0.0684], ["N", 0.8333, 0.6667, 0.0684], ["N", 0.8333, 0.1667, 0.0684], ["Ga", 0.0, 0.5, 0.1097], ["Ga", 0.1667, 0.8333, 0.1097], ["Ga", 0.0, 0.0, 0.1097], ["Ga", 0.1667, 0.3333, 0.1097], ["Ga", 0.3333, 0.6667, 0.1097], ["Ga", 0.3333, 0.1667, 0.1097], ["Ga", 0.5, 0.5, 0.1097], ["Ga", 0.6667, 0.8333, 0.1097], ["Ga", 0.5, 0.0, 0.1097], ["Ga", 0.6667, 0.3333, 0.1097], ["Ga", 0.8333, 0.6667, 0.1097], ["Ga", 0.8333, 0.1667, 0.1097], ["N", 0.1667, 0.6667, 0.1233], ["N", 0.3333, 1.0, 0.1233], ["N", 0.1667, 0.1667, 0.1233], ["N", 0.3333, 0.5, 0.1233], ["N", 0.5, 0.8333, 0.1233], ["N", 0.5, 0.3333, 0.1233], ["N", 0.6667, 0.6667, 0.1233], ["N", 0.8333, 1.0, 0.1233], ["N", 0.6667, 0.1667, 0.1233], ["N", 0.8333, 0.5, 0.1233], ["N", 0.0, 0.8333, 0.1233], ["N", 1.0, 0.3333, 0.1233], ["Ga", 0.1667, 0.6667, 0.1646], ["Ga", 0.3333, 1.0, 0.1646], ["Ga", 0.1667, 0.1667, 0.1646], ["Ga", 0.3333, 0.5, 0.1646], ["Ga", 0.5, 0.8333, 0.1646], ["Ga", 0.5, 0.3333, 0.1646], ["Ga", 0.6667, 0.6667, 0.1646], ["Ga", 0.8333, 1.0, 0.1646], ["Ga", 0.6667, 0.1667, 0.1646], ["Ga", 0.8333, 0.5, 0.1646], ["Ga", 0.0, 0.8333, 0.1646], ["Ga", 1.0, 0.3333, 0.1646], ["N", 0.0, 0.5, 0.1781], ["N", 0.1667, 0.8333, 0.1781], ["N", 0.0, 0.0, 0.1781], ["N", 0.1667, 0.3333, 0.1781], ["N", 0.3333, 0.6667, 0.1781], ["N", 0.3333, 0.1667, 0.1781], ["N", 0.5, 0.5, 0.1781], ["N", 0.6667, 0.8333, 0.1781], ["N", 0.5, 0.0, 0.1781], ["N", 0.6667, 0.3333, 0.1781], ["N", 0.8333, 0.6667, 0.1781], ["N", 0.8333, 0.1667, 0.1781], ["Ga", 0.0, 0.5, 0.2195], ["Ga", 0.1667, 0.8333, 0.2195], ["Ga", 0.0, 0.0, 0.2195], ["Ga", 0.1667, 0.3333, 0.2195], ["Ga", 0.3333, 0.6667, 0.2195], ["Ga", 0.3333, 0.1667, 0.2195], ["Ga", 0.5, 0.5, 0.2195], ["Ga", 0.6667, 0.8333, 0.2195], ["Ga", 0.5, 0.0, 0.2195], ["Ga", 0.6667, 0.3333, 0.2195], ["Ga", 0.8333, 0.6667, 0.2195], ["Ga", 0.8333, 0.1667, 0.2195], ["N", 0.1667, 0.6667, 0.233], ["N", 0.3333, 1.0, 0.233], ["N", 0.1667, 0.1667, 0.233], ["N", 0.3333, 0.5, 0.233], ["N", 0.5, 0.8333, 0.233], ["N", 0.5, 0.3333, 0.233], ["N", 0.6667, 0.6667, 0.233], ["N", 0.8333, 1.0, 0.233], ["N", 0.6667, 0.1667, 0.233], ["N", 0.8333, 0.5, 0.233], ["N", 0.0, 0.8333, 0.233], ["N", 1.0, 0.3333, 0.233], ["H", 0.3333, 1.0, 0.2545], ["H", 0.1667, 0.1667, 0.2545], ["H", 0.3333, 0.5, 0.2545], ["H", 0.5, 0.8333, 0.2545], ["H", 0.6667, 0.6667, 0.2545], ["H", 0.6667, 0.1667, 0.2545], ["H", 0.8333, 0.5, 0.2545], ["H", 0.0, 0.8333, 0.2545], ["H", 1.0, 0.3333, 0.2545], ["Tm", 0.0827, 0.7857, 0.7141], ["Sr", 0.7524, 0.762, 0.7472], ["O", 0.0384, 0.9833, 0.9036], ["O", 0.8059, 0.6569, 0.96], ["Tm", 0.4084, 0.1463, 0.7177], ["O", 0.4215, 0.5446, 0.8584], ["Tm", 0.9925, 0.8112, 0.8766], ["O", 0.203, 0.9334, 0.8557], ["O", 0.4862, 0.3319, 0.7425], ["O", 0.8099, 0.6098, 0.8918], ["Sr", 0.8282, 0.0645, 0.845], ["O", 0.0036, 0.5163, 0.9619], ["O", 0.214, 0.8455, 0.798], ["Tm", 0.0269, 0.6628, 0.7769], ["O", 0.3896, 0.5674, 0.7547], ["Tm", 0.0428, 0.3832, 0.9376], ["O", 0.4413, 0.4814, 0.6336], ["O", 0.0736, 0.7533, 0.9153], ["O", 0.9026, 0.6617, 0.7431], ["Tm", 0.0715, 0.0843, 0.713], ["Tm", 0.1514, 0.6732, 0.6559], ["O", 0.5654, 0.8097, 0.7019], ["Tm", 0.3881, 0.951, 0.7702], ["Tm", 0.0993, 0.9448, 0.8156], ["Sr", 0.828, 0.6703, 0.6579], ["O", 0.3057, 0.1733, 0.6325], ["O", 0.3702, 0.0204, 0.9134], ["Sr", 0.4197, 0.5453, 0.9374], ["O", 0.9771, 0.8779, 0.6883], ["O", 0.3183, 0.1571, 0.9605], ["O", 0.1907, 0.1608, 0.8064], ["O", 0.9252, 0.8839, 0.787], ["Tm", 0.1458, 0.9911, 0.6554], ["Tm", 0.5382, 0.7748, 0.8697], ["O", 0.75, 0.0967, 0.6839], ["O", 0.034, 0.4807, 0.6315], ["O", 0.0416, 0.5351, 0.8562], ["O", 0.313, 0.2382, 0.6914], ["Sr", 0.4584, 0.3343, 0.7936], ["O", 0.6055, 0.2945, 0.8886], ["O", 0.9072, 0.1866, 0.7979], ["O", 0.6308, 0.8052, 0.8296], ["O", 0.9977, 0.9687, 0.9626], ["O", 0.4642, 0.9816, 0.7263], ["Tm", 0.1559, 0.9701, 0.9381], ["Sr", 0.1865, 0.1671, 0.8696], ["O", 0.3135, 0.5435, 0.6932], ["Tm", 0.88, 0.5604, 0.9304], ["O", 0.2053, 0.3856, 0.9631], ["Sr", 0.7358, 0.4276, 0.7229], ["Tm", 0.5707, 0.4988, 0.8789], ["Tm", 0.695, 0.0403, 0.7256], ["O", 0.344, 0.69, 0.6363], ["O", 0.6855, 0.4164, 0.631], ["Tm", 0.8122, 0.4356, 0.8637], ["Tm", 0.2225, 0.5112, 0.8707], ["O", 0.2399, 0.8746, 0.6791], ["Tm", 0.0184, 0.1143, 0.775], ["Sr", 0.7066, 0.164, 0.9194], ["O", 0.194, 0.9994, 0.7329], ["Tm", 0.1846, 0.7325, 0.8375], ["O", 0.159, 0.2539, 0.7428], ["Sr", 0.1874, 0.3646, 0.654], ["Sr", 0.4772, 0.0637, 0.8623], ["O", 0.9249, 0.4545, 0.7894], ["Tm", 0.5039, 0.6568, 0.6668], ["Tm", 0.3488, 0.4062, 0.7251], ["O", 0.108, 0.8001, 0.6292], ["O", 0.3894, 0.3508, 0.9058], ["Tm", 0.3802, 0.7203, 0.7295], ["O", 0.6007, 0.6851, 0.902], ["O", 0.6182, 0.6138, 0.788], ["O", 0.9676, 0.9448, 0.629], ["O", 0.5149, 0.1383, 0.7955], ["O", 0.8655, 0.1871, 0.9576], ["O", 0.5369, 0.0961, 0.6288], ["Tm", 0.7713, 0.7154, 0.8198], ["O", 0.7938, 0.2735, 0.837], ["O", 0.8724, 0.1708, 0.629], ["Tm", 0.8459, 0.0127, 0.6567], ["O", 0.4972, 0.8392, 0.7703], ["O", 0.6493, 0.3236, 0.9558], ["O", 0.5753, 0.2401, 0.6864], ["O", 0.0827, 0.3003, 0.8582], ["Tm", 0.469, 0.2376, 0.9263], ["Tm", 0.2721, 0.7828, 0.9177], ["O", 0.5807, 0.7694, 0.9638], ["O", 0.6436, 0.9935, 0.882], ["O", 0.7335, 0.2277, 0.7452], ["O", 0.9336, 0.9174, 0.8468], ["O", 0.3343, 0.7645, 0.8728], ["O", 0.2296, 0.562, 0.916], ["O", 0.6731, 0.501, 0.8405], ["O", 0.2365, 0.8424, 0.9623], ["O", 0.6668, 0.817, 0.6364], ["O", 0.8772, 0.0166, 0.7373], ["Sr", 0.4954, 0.9734, 0.6703], ["O", 0.9739, 0.7079, 0.826], ["Tm", 0.4933, 0.3351, 0.6586], ["Tm", 0.4584, 0.6673, 0.7966], ["Tm", 0.0263, 0.3903, 0.821], ["O", 0.6008, 0.5398, 0.6829], ["O", 0.2423, 0.5848, 0.8184], ["O", 0.9702, 0.5954, 0.6834], ["Tm", 0.7466, 0.2447, 0.7897], ["Sr", 0.791, 0.8454, 0.9323], ["Sr", 0.8014, 0.3074, 0.6578], ["O", 0.1971, 0.7289, 0.745], ["O", 0.893, 0.3913, 0.9085], ["O", 0.0528, 0.1414, 0.6715]]}, "definitions": "The barrier for holes is the channel's valence edge less the insulator's, and that for electrons is the insulator's conduction edge less the channel's. By our own rule, the glass's valence edge passes over one filled level for every 20 anions, which in oxides usually puts it 0.2 to 0.7 eV under the highest, and with nitrogen can put it further. Its conduction edge passes over up to as many empty levels that are spread over fewer than ten atoms.", "notes_on_the_results": {"known_limit": "Against 12 measured cases on GaN and SiC, ten of this method's conduction edges were within about 0.8 eV, as often high as low. MgO's was about 3 eV too low, and that of an oxide of Al and Ti 1.5 eV too high. So a change in the barrier for electrons between insulators was no better than predicting none. Where our DFT code holds a lanthanide's 4f shell in the core, it uses pslibrary's PAW files with an added f projector. That projector was set by agreement with VASP, so a repeat in VASP isn't wholly independent. "}, "run_times": ["r²SCAN and HSE06 on the channel's crystal in our DFT code (4 atoms): 11 s on 16 vCPUs (Intel Xeon).", "melt, quench and vibrations of the glass with PET-MAD, 6 runs (101 atoms): 1,858 to 2,205 s each on 4 vCPUs (AMD EPYC).", "r²SCAN relaxation of the glass in our DFT code, 6 runs (101 atoms): 130 to 742 s each on 16 vCPUs (AMD EPYC, Intel Xeon).", "levels of the glass in our DFT code, once with HSE06 and twice with dielectric-dependent PBE0, 6 runs (101 atoms): 236 to 403 s each on 16 vCPUs (AMD EPYC, Intel Xeon).", "melt and quench of the insulator on the channel with PET-MAD, 10 runs (278 atoms): 1,214 to 5,338 s each on 16 vCPUs (AMD EPYC, Intel Xeon).", "r²SCAN relaxation of the stack in our DFT code, 10 runs (368 atoms): 481 to 932 s each on 16 vCPUs (AMD EPYC, Intel Xeon)."]}